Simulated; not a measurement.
{"formula": "Ag2In2Te3S", "space_group": "C2", "property": "point defect", "of": {"defect": "N on S's site"}, "method": {"name": "HSE06 supercell at one k-point, with the atoms held where r²SCAN+rVV10 left them after a search in PBEsol, and corrected for its size", "program": "VASP 6.6.1, with our DFT code for the band gap and the permittivities, and pydefect 0.10.1 for the correction", "known_error": "Only two deep acceptors' levels were checked, which were 0.06 and 0.13 eV deeper than measured."}, "notes": ["Charges from +1 to −1 were calculated, in a supercell of 48 atoms whose images lie 11.8 Å apart. There, at one mean-value k-point, away from Γ, VASP relaxed ten defect structures with PBEsol, and then, with r²SCAN+rVV10, the best at each charge that the defect held. A relaxation stops, often at its first step in the second functional, once it is predicted to gain under 4 meV more in the first or 8 meV in the second, and that gain is counted. One that runs out of steps may have up to 50 meV left. The size correction (after Kumagai and Oba) uses a static permittivity of 11.6 to 12.4 by axis.", "Only the nearest neighbours are listed, so longer bonds may be left out.", "A shallow level's depth isn't the hybrid's own, since the model takes its mass and permittivity from the study in r²SCAN.", "The remaining notes are on the crystal's structure and ground state.", "r²SCAN+rVV10 puts Cu's and Ag's filled d levels too high, so such a compound's gap is typically 0.6 to 1.1 eV too narrow, and can close.", "With spin–orbit coupling a gap in r²SCAN+rVV10 is usually too narrow, so it needn't be nearer the real one than the gap without."], "caution": "Some of these results are doubtful; see the notes after them.", "values": {"host_band_gap_eV": 1.06, "stable_charges": [0, -1], "transition_levels": [{"charges": "0/-1", "above_valence_band_eV": 0.04, "below_conduction_band_eV": 1.02, "kind": "shallow acceptor"}]}, "structure": {"cell": {"a": 13.753, "b": 6.366, "c": 6.272, "beta": 116.12}, "sites": [["Ag", "4c", 0.1113, 0, 0.8247], ["In", "4c", 0.1216, 0.4691, 0.3816], ["Te", "2a", 0, 0.735, 0], ["Te", "4c", 0.248, 0.2225, 0.2353], ["S", "2b", 0, 0.2532, 0.5]], "relaxed_in": "r²SCAN+rVV10", "starting_structure": "a calculated one, made by putting other elements into a structure from the Materials Project or the Crystallography Open Database and relaxing it with the learned potential PET-OMat"}, "ground_state": {"method": "r²SCAN+rVV10", "program": "our DFT code", "energy_above_hull_meV_per_atom": 22, "magnetic_order": "none"}, "notes_on_the_results": {"notes": ["VASP then ran HSE06 on two of the defect's structures and on the perfect cell, with the atoms held. Those are the states that were stable in r²SCAN or might become so, and the hybrid hasn't tested any other charge. The valence-band top is the perfect cell's highest level, moved by r²SCAN's step from its k-point to the true top, and the gap of 1.1 eV is HSE06's by our DFT code. These values leave out spin–orbit coupling, which narrows the ground state's gap by 0.11 eV.", "As the Fermi level rises through the gap, the defect's charge goes from 0 to −1. (0/−1) is shallow: no deeper state of its hole was found, and a hydrogen-like model with a calculated band mass of 0.4 free-electron masses binds it by roughly 0.039 eV. No positive state was found to be stable in the gap.", "Counting from the valence-band top, the study from r²SCAN+rVV10's energies, in the same gap, has (0/−1) shallow, about 0.039 eV from the valence-band top by a hydrogen-like model.", "At a charge of −1, it has 2 In at 2.10 Å and 2 Ag at 2.20 Å, where S had 2 Ag at 2.52 Å and 2 In at 2.52 Å.", "In HSE06 some of the charge is in a band at a charge of 0, so that state is left out.", "These further numbers aren't settled. A state at a charge of 0 isn't counted, since some of the charge is in a band. If it is counted, then by HSE06's own states, at 0 and −1, (0/−1) lies 0.09 eV above the valence-band top. The energy of so spread a hole depends on the cell. At its one k-point, the perfect crystal's highest filled level lies 0.10 eV below the valence-band top, and the hole gains up to 0.09 eV by exchange with itself."]}, "run_times": {"this_property": ["Our DFT code, r²SCAN single point, 2 runs (8 atoms): 9 s (36 k-points) and 50 s (147 k-points) on 4 vCPUs.", "Our DFT code, r²SCAN single point with band energies, 3 runs (8 atoms): from 18 s (96 k-points, bands at 5 k-points) to 88 s (96 k-points, bands at 141 k-points) on 4 vCPUs, summing to 2.1 min.", "Our DFT code, HSE06 single point with band energies (8 atoms, 60 k-points, bands at 1 k-point): 2.1 min on 16 vCPUs (AMD EPYC).", "Our DFT code, HSE06 single point (8 atoms, 60 k-points): 2.0 min on 16 vCPUs (AMD EPYC).", "Our DFT code, r²SCAN DFPT Γ-point phonons, permittivity and Born charges with their ground state (8 atoms, 147 k-points, further k-points of its own for the field's response): 9.1 min on 4 vCPUs (Intel Xeon 6975P-C).", "pydefect, finite-size charge corrections, 10 runs: 2 s each on 4 vCPUs (AMD EPYC), summing to 20 s.", "Its runs, timed or not, include those on the perfect crystal, and the semilocal search for the defect's structures."]}}